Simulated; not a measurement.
{"formula": "LaTaON2", "space_group": "Fmmm", "property": "point defect", "of": {"defect": "O vacancy"}, "method": {"name": "r²SCAN supercell at one k-point, searched from several starting structures in PBEsol, corrected for its size, and set against HSE06's band edges", "program": "VASP 6.6.1, with our DFT code for the band edges and the permittivity, and pydefect 0.10.1 for the correction", "known_error": "Seven anion vacancies' levels were 0.6 eV from measured ones on average; formation energies were 0.5 eV off for Schottky and Frenkel pairs, nearly all in halides, and a like calculation of neutral oxygen vacancies was 0.8 eV off."}, "caution": "Some of these results are doubtful; see the notes after them.", "values": {"stable_charges": null, "transition_levels": null, "formation_energy_with_fermi_level_at_valence_band_top_eV": null, "formation_energy_with_fermi_level_in_mid_gap_eV": null}, "structure": {"cell": {"a": 7.911, "b": 8.031, "c": 8.268}, "sites": [["La", "8i", 0, 0, 0.2459], ["Ta", "8e", 0.25, 0.25, 0], ["O", "8h", 0, 0.3103, 0], ["N", "8f", 0.25, 0.25, 0.25], ["N", "8g", 0.1901, 0, 0]], "relaxed_in": "r²SCAN", "starting_structure": "a calculated one from the Materials Project"}, "ground_state": {"method": "r²SCAN", "program": "our DFT code", "energy_above_hull_meV_per_atom": 50, "magnetic_order": "none"}, "notes_on_the_results": {"notes": ["By its imaginary polar vibration the perfect crystal would distort at 0 K, and these numbers are for the undistorted form.", "Charges from +2 to 0 were calculated, in a supercell of 60 atoms whose images lie 9.8 Å apart. There, at one mean-value k-point, away from Γ, VASP relaxed seven defect structures with PBEsol, and then, with r²SCAN, the best at each charge that the defect held. A relaxation stops, often at its first step in the second functional, once it is predicted to gain under 4 meV more in the first or 8 meV in the second, and that gain is counted. One that runs out of steps may have up to 50 meV left. The size correction (after Kumagai and Oba) uses a static permittivity taken as over 200. In our DFT code's perturbation theory with r²SCAN a polar vibration is imaginary, at 205i cm⁻¹, so the crystal has no static permittivity of its own, and that vibration is taken as real and very soft.", "In our DFT code's perturbation theory with r²SCAN a polar vibration at Γ is imaginary, at 205i cm⁻¹, so the crystal would distort, unless zero-point motion or heat holds it. The numbers below are for its undistorted form, and may include some of that distortion's gain. Any correction for the cell's size uses a stand-in for its permittivity. So they are printed only as calculated, and, whatever is said below, none counts as a value.", "The band edges are HSE06's, by our DFT code, 1.6 eV apart. Aligned by the mean electrostatic potential, HSE06's valence-band top lies 0.43 eV below r²SCAN's, and its conduction-band bottom 0.17 eV above r²SCAN's, whose gap is 1.00 eV with the supercell's settings. These values leave out spin–orbit coupling, which hardly changes the ground state's gap. Unless it is said below, a deep level stays put while those edges move, so its depth changes by that edge's shift.", "The defect's levels aren't settled, since the perfect crystal itself gains by the distortion that the defect sets off.", "What follows is what came out all the same, and none of it is settled. Started from the distortion around one of the defect's states, the perfect supercell falls by 0.11 eV in PBEsol, and each state's energy may hold a gain of that kind. As the Fermi level rises through the gap, the defect's charge goes from +2 to +1, then 0. (+2/+1) lies 1.06 eV above the valence-band top and 0.54 eV below the conduction-band bottom. (+1/0) lies 1.38 eV above the valence-band top and 0.23 eV below the conduction-band bottom.", "At a charge of +2, its 2 nearest Ta (at first 2.04 Å away) move about 0.15 Å outwards. At a charge of +1, with one unpaired electron and 43% of the atoms' spin on two Ta and one La, its 2 nearest Ta (at first 2.04 Å away) move about 0.1 Å outwards. At a charge of 0, its 2 nearest Ta (at first 2.04 Å away) move by under 0.05 Å on average.", "Formation energy, not settled: 0.63 eV with the Fermi level in mid-gap (−0.97 eV at the valence-band top and 1.47 eV at the conduction-band bottom), under the conditions of growth that favour the defect most, with a chemical potential, counted from the element at 0 K, of −4.51 eV for O, in equilibrium with solid La₂TaON₃ from our own calculations and solid TaN from the Materials Project. Under the conditions that favour it least, it costs 0.34 eV more. Where the energy is below zero, the defect would form until it had moved the Fermi level.", "At a charge of +1 the defect can capture a hole from the valence-band top, which frees 1.06 eV. Its luminescence isn't settled, since its levels aren't, so these numbers are only for information. The atoms then move, by 4.2 amu^½ Å in mass-weighted distance, and give 0.49 eV to phonons, so the emission peaks at 0.57 eV. Of that relaxation, 0.18 eV is the correction for the cell's size, mostly for the ions' polarisation beyond it. The motion and its forces are only those within the cell. By the forces that set off that motion, the phonons' mean energy is 54 meV, and so the Huang–Rhys factor is 9.1. That makes the band 0.39 eV wide at half its height in the cold, and 0.44 eV at 300 K. The two states' parabolas cross 0.16 eV up, which is the classical barrier to capture without light. Any error in HSE06's gap passes into these energies.", "No run was made at a negative charge, since the search stops where PBEsol shows no level of the defect's own for more electrons, so such a state isn't ruled out.", "The remaining notes are on the crystal's structure and ground state.", "The crystal's relaxation began in space group C2/m with 10 atoms in the primitive cell, and ended within 0.03 Å of the higher symmetry of space group Fmmm.", "The crystal lies 50 meV per atom above another structure of this formula, one from OQMD in space group P1.", "At its size, the gap in r²SCAN is typically 20 to 40% too narrow, by our tests, and can be under half the real one."]}, "run_times": {"this_property": ["Our DFT code, r²SCAN single point, 2 runs (10 atoms): 8 s (4×4×4 k-mesh) and 22 s (300 k-points) on 4 vCPUs (AMD EPYC).", "Our DFT code, HSE06 single point with band energies (10 atoms, 5×5×5 k-mesh, bands at 3 k-points): 97 s on 16 vCPUs (AMD EPYC).", "Our DFT code, r²SCAN single point with band energies (10 atoms, 5×5×5 k-mesh, bands at 4 k-points): 13 s on 4 vCPUs (AMD EPYC).", "Our DFT code, r²SCAN DFPT Γ-point phonons, permittivity and Born charges with their ground state (10 atoms, 192 k-points, 9×9×9 k-mesh for the density and further k-points of its own for the field's response): 93 s on 16 vCPUs (AMD EPYC).", "pydefect, finite-size charge corrections, 8 runs: 2 to 3 s each on 4 vCPUs, summing to 17 s.", "Its runs, timed or not, include those on the perfect crystal, and any on an element, but not those behind its hull of competing phases."]}}